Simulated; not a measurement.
{"formula": "BaSr7Ti8O24", "space_group": "Pm-3m", "property": "effective masses", "method": {"name": "r²SCAN without spin–orbit coupling or phonons, as the bare bands' conductivity masses, averaged over each edge's carriers at 300 K", "program": "The DFT code and BoltzTraP2 26.3.1", "known_error": "In our tests against HSE06 with spin–orbit coupling, r²SCAN's mean masses were 8% off for the electrons of 12 semiconductors and 13% off for the holes of nine, which were mostly too light."}, "notes": ["The distance to the next band is the least at one k-point, among the states within 0.1 eV of the edge.", "The calculated cell is nearly 8 copies of a smaller one. That folds the bands, so the next band can be the same one, brought from another wavevector.", "The remaining notes are on the crystal's structure and ground state.", "The gap in r²SCAN is typically 20 to 30% too narrow, by our tests."], "values": {"electron_mass_mₑ": 0.7, "electron_density_of_states_mass_mₑ": 2.4, "effective_density_of_conduction_states_at_300_K_per_cm3": 9.1e+19, "distance_to_the_next_conduction_band_eV": 0.0, "hole_mass_mₑ": 1.9, "hole_density_of_states_mass_mₑ": 5.4, "effective_density_of_valence_states_at_300_K_per_cm3": 3.2e+20, "distance_to_the_next_valence_band_eV": 0.0}, "structure": {"cell": {"a": 7.836}, "sites": [["Ba", "1a", 0, 0, 0], ["Sr", "1b", 0.5, 0.5, 0.5], ["Sr", "3c", 0, 0.5, 0.5], ["Sr", "3d", 0.5, 0, 0], ["Ti", "8g", 0.2513, 0.2513, 0.2513], ["O", "12i", 0, 0.2532, 0.2532], ["O", "12j", 0.5, 0.2513, 0.2513]], "relaxed_in": "r²SCAN", "starting_structure": "a calculated one from the Materials Project"}, "ground_state": {"method": "r²SCAN", "program": "dft", "energy_above_hull_meV_per_atom": 3, "magnetic_order": "none"}, "notes_on_the_results": {"notes": ["Three bands meet at the conduction bottom, to within 5 meV.", "Three bands meet at the valence top, to within 5 meV."]}, "run_times": {"this_property": ["r²SCAN single point with band energies, 6 runs (40 atoms, 3×3×3 k-mesh): from 9 s (bands at 10 k-points) to 65 s (bands at 320 k-points) on 16 vCPUs (AMD EPYC), summing to 4.0 min.", "BoltzTraP2, band interpolation and Boltzmann transport (40 atoms, 15 bands, 306 irreducible k-points): 6 s on 4 vCPUs (AMD EPYC).", "Together these used 64 vCPU-minutes."]}}